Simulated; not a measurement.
{"formula": "SnP4O12", "space_group": "Pbcn", "property": "electric field gradients and quadrupole couplings", "method": {"name": "r²SCAN", "program": "dft", "known_error": "In our tests on 74 crystals, 83 quadrupole couplings of various elements lay typically 10% from the measured ones, and within 25% four times in five, though small ones can be far off."}, "notes": ["The gradients are for atoms at rest. Vzz is the tensor's principal value of largest size. A coupling is the size of eQVzz/h, for the isotope's tabulated quadrupole moment Q (Stone, IAEA, INDC(NDS)-0833, 2021). A site's number counts its element's sites in the structure's order.", "Spin–orbit coupling is left out, which can move the gradients at and beside Sn. In our tests it moved some heavy elements' by next to nothing, and Bi's in Bi₂Se₃ by over half.", "The remaining notes are on the crystal's structure and ground state.", "The gap in r²SCAN is typically 20 to 30% too narrow, by our tests."], "caution": "Some of these results are doubtful; see the notes after them.", "structure": {"cell": {"a": 13.205, "b": 7.893, "c": 9.172}, "sites": [["Sn", "4c", 0, 0.1621, 0.25], ["P", "8d", 0.1498, 0.3339, 0.0028], ["P", "8d", 0.1475, 0.0422, 0.5178], ["O", "8d", 0.0675, 0.0328, 0.6346], ["O", "8d", 0.0708, 0.3295, 0.1224], ["O", "8d", 0.1201, 0.1521, 0.3895], ["O", "8d", 0.1353, 0.436, 0.8732], ["O", "8d", 0.1749, 0.1391, 0.9602], ["O", "8d", 0.2462, 0.1164, 0.5886]], "relaxed_in": "r²SCAN", "starting_structure": "a calculated one from the Materials Project"}, "values": {"sites": {"Sn": {"Vzz_1e21_V_per_m2": -5.81, "asymmetry": 0.83}, "P1": {"Vzz_1e21_V_per_m2": -9.23, "asymmetry": 0.38}, "P2": {"Vzz_1e21_V_per_m2": -3.72, "asymmetry": 0.89}, "O1": {"Vzz_1e21_V_per_m2": 10.7, "asymmetry": 0.3, "Vzz_axis": "at 15° to its shortest bond (to P)", "isotope": "17O", "quadrupole_coupling_size_MHz": 6.6, "highest_NQR_line_MHz": 1.95}, "O2": {"Vzz_1e21_V_per_m2": 12.2, "asymmetry": 0.26, "Vzz_axis": "at 16° to its shortest bond (to P)", "isotope": "17O", "quadrupole_coupling_size_MHz": 7.56, "highest_NQR_line_MHz": 2.24}, "O3": {"Vzz_1e21_V_per_m2": 11.1, "asymmetry": 0.35, "Vzz_axis": "at 16° to its shortest bond (to P)", "isotope": "17O", "quadrupole_coupling_size_MHz": 6.84, "highest_NQR_line_MHz": 2.01}, "O4": {"Vzz_1e21_V_per_m2": 6.99, "asymmetry": 0.06, "Vzz_axis": "towards a neighbouring P", "isotope": "17O", "quadrupole_coupling_size_MHz": 4.33, "highest_NQR_line_MHz": 1.3}, "O5": {"Vzz_1e21_V_per_m2": 14.1, "asymmetry": 0.23, "Vzz_axis": "along b", "isotope": "17O", "quadrupole_coupling_size_MHz": 8.74, "highest_NQR_line_MHz": 2.59}, "O6": {"Vzz_1e21_V_per_m2": 13.2, "asymmetry": 0.45, "Vzz_axis": "at 25° to its shortest bond (to P)", "isotope": "17O", "quadrupole_coupling_size_MHz": 8.2, "highest_NQR_line_MHz": 2.37}}}, "ground_state": {"method": "r²SCAN", "program": "dft", "energy_above_hull_meV_per_atom": 19, "magnetic_order": "none"}, "notes_on_the_results": {"notes": ["By Löwdin's projections, O2's p orbital along the axis of Vzz holds 1.50 electrons, and the two across it 1.80 each on average; O5's p orbital along the axis of Vzz holds 1.48 electrons, and the two across it 1.81 each on average; O6's p orbital along the axis of Vzz holds 1.47 electrons, and the two across it 1.79 each on average. These counts move charge from anions to cations, so they compare only between sites with like neighbours, and to about 0.03 electron. In our tests such counts followed large changes of a gradient, but not always those of about 10%.", "Where the asymmetry is near 1, Vzz's sign and axis say little."]}, "run_times": {"this_property": ["r²SCAN single point with electric field gradients (68 atoms, 54 k-points): 26 s on 16 vCPUs (AMD EPYC).", "r²SCAN single point (68 atoms, 54 k-points): 45 s on 16 vCPUs (AMD EPYC).", "Together these used 19 vCPU-minutes."]}}